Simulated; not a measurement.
{"material": "A monolayer of Ga₂O₃, of α-In₂Se₃'s type", "series": ["Monolayers of α-In₂Se₃'s type, with X and Ga: the element X changes", "Monolayers of α-In₂Se₃'s type, with O and X: the element X changes"], "method": "Plane-wave PAW DFT in VASP, with static nuclei and a dipole correction, for a free-standing layer. It's relaxed in r²SCAN+rVV10 at 700 eV and 12×12 k-points, and everything is relaxed again in each of r²SCAN, PBEsol and LDA. The polar form's lattice is relaxed. HSE06 gives single points on the r²SCAN+rVV10 structures, at 450 eV and 9×9 k-points. Levels are generalised Kohn–Sham ones, on the mesh and the lines of symmetry, or for HSE06 on its mesh and at the main method's edges and valleys. Spin–orbit coupling is left out unless it's named, and starts with spin were tried in r²SCAN+rVV10. The layer's type of structure is assumed, and it may never have been made in that form. The polar form is tested by shaking it and relaxing it again without symmetry, in one cell. A reversal is the same in every cell, on the polar form's lattice. Its path is a climbing-image elastic band without symmetry, by way of the lowest of several forms that lie midway between the polarities. Any other of those that lies under that band's top gets a band too, and the lowest top, to within 1%, is the barrier. It's tested for a lower way beside it, by its curvatures or, if it's a midway form, by a shake. HSE06's barrier is only the highest of its energies at the summits and wells of r²SCAN+rVV10's path, and not its own saddle's. Real layers switch by nuclei and moving walls, so the barrier gives no coercive field or Curie temperature. The FFT grids are set by hand, so that compared runs share them, and VASP warns wherever one is under its accurate size.", "definitions": "The cell is hexagonal, with 5 atoms. In the polar form the planes are stacked as AbBcA from the bottom, so that the lower metal is fourfold and the upper one sixfold, and reversal swaps those. The polar shift is the middle anion's height over the metals' mean. A metal counts as sixfold if its second distance to that anion is under 1.38 times its first, unless both metals' are over 1.3 times and they have slid over 0.3 of the lattice constant from the stacking AbCaB. The potential's step is the electrostatic potential in the vacuum above less that below, and so is positive where the dipole points up. An electron's vacuum level is that much higher below than above. The polarisation is the dipole per area, which is ε₀ times the step. The barrier is the top of the path over the polar form, with that form's lattice held.", "known_errors": ["Against measurements, r²SCAN+rVV10's mean absolute error, as a share of their mean, is 0.4% for lattice constants (16 values; 8% in changes between like cases, with 15 of 16 the right way; mark met); 21% for polar displacements in the types of NbOI₂ and CuInP₂S₆ (8 values, mostly too low; 33% in changes between like cases, with 5 of 5 the right way; mark missed); 5% for the metals' pairing in NbOI₂'s type (3 values, mostly too high; 16% in changes between like cases, with 3 of 3 the right way; mark met); and it's right on whether one cell is polar, antipolar or centred for 17 of 17 compounds (mark met). The marks are our own, and were set beforehand. Nearly all those measurements are of bulk crystals, and some at room temperature. They don't include the lattices of SnS, SnSe, GeS or GeSe, on which the methods differ far more.", "Polarisations and barriers weren't checked against measurements. In an early sample of these monolayers, r²SCAN+rVV10's barriers differ from the RPA's by 4.6% (4 cases, mostly above, and 8% at worst). A barrier depends steeply on the lattice. Repeats with other shakes and four times the search found no lower form, and moved the relaxed barriers by up to 0.2 meV a cell in SnS, GeSe and In₂Se₃, and 2.5 meV (0.9%) in CuInP₂S₆.", "In an early sample, Quantum ESPRESSO differs from VASP by 0.1% (2 cases, mostly below, and 0.8% at worst) in the polarisation, and 3.0% (2 cases, and 47% at worst) in the barrier. Each such percentage is the sum of the differences' sizes over the sum of the values'. A later case can differ by more than the sample's worst.", "Band edges and gaps weren't checked against measurements. These methods' gaps, HSE06's included, are usually under a free layer's quasiparticle gap."], "verdict": {"r²SCAN+rVV10": "The polar form is a local minimum.", "r²SCAN": "The polar form is a local minimum.", "PBEsol": "The polar form is a local minimum.", "LDA": "The polar form is a local minimum.", "methods_agree_on_whether_it_has_a_stable_polar_form": "yes"}, "form_relaxed_from_a_polar_start": {"r²SCAN+rVV10": {"lattice_A": [3.038], "thickness_A": 4.47, "polar_shift_A": 0.244}, "r²SCAN": {"lattice_A": [3.045], "thickness_A": 4.47, "polar_shift_A": 0.243}, "PBEsol": {"lattice_A": [3.042], "thickness_A": 4.48, "polar_shift_A": 0.246}, "LDA": {"lattice_A": [3.018], "thickness_A": 4.43, "polar_shift_A": 0.248}, "r²SCAN+rVV10_bonds_A": ["Ga: 1 O at 1.78, 3 O at 1.88", "Ga: 3 O at 1.89, 3 O at 2.18"], "polarisation_pC_per_m": {"r²SCAN+rVV10": -25.35, "r²SCAN": -25.12, "PBEsol": -22.9, "LDA": -24.24, "HSE06": -26.84}, "potential's_step_V": {"r²SCAN+rVV10": -2.863, "r²SCAN": -2.837, "PBEsol": -2.587, "LDA": -2.738, "HSE06": -3.032}, "gap_eV": {"r²SCAN+rVV10": 1.928, "r²SCAN": 1.929, "PBEsol": 1.457, "PBEsol with spin–orbit coupling": 1.454, "LDA": 1.462, "HSE06": 2.98}, "valence_and_conduction_edges_against_the_vacuum_above_eV": {"r²SCAN+rVV10": [-8.976, -7.047], "r²SCAN": [-8.928, -6.999], "PBEsol": [-8.571, -7.114], "PBEsol with spin–orbit coupling": [-8.568, -7.113], "LDA": [-8.869, -7.407], "HSE06": [-9.841, -6.861]}, "their_places": {"r²SCAN+rVV10": ["K", "Γ"], "PBEsol with spin–orbit coupling": ["K", "Γ"], "HSE06": ["K", "Γ"]}}, "other_forms'_energies_on_that_lattice_meV_per_cell": {"with sixfold metals and the middle anion centred (AbCaB)": {"r²SCAN+rVV10": 89.23, "r²SCAN": 129.73, "PBEsol": 98.15, "LDA": 73.75, "HSE06": 159.86}, "with sixfold metals and the middle anion off-centre": {"r²SCAN+rVV10": 77.4, "r²SCAN": 111.68, "PBEsol": 80.23, "LDA": 61.41}, "polar, but stacked as AbBaC": {"r²SCAN+rVV10": 2.28, "r²SCAN": 2.24, "PBEsol": 3.61, "LDA": 3.71}}, "other_forms'_energies_on_their_own_lattices_meV_per_cell": {"with sixfold metals and the middle anion centred (AbCaB)": {"r²SCAN+rVV10": 42.62, "r²SCAN": 81.55, "PBEsol": 56.13, "LDA": 31.91}, "with sixfold metals and the middle anion off-centre": {"r²SCAN+rVV10": 40.45, "r²SCAN": 76.57, "PBEsol": 50.75, "LDA": 28.41}, "polar, but stacked as AbBaC": {"r²SCAN+rVV10": 2.29, "r²SCAN": 2.26, "PBEsol": 3.63, "LDA": 3.72}}, "reversal_with_the_lattice_held": {"barrier_meV_per_cell": {"r²SCAN+rVV10": 83.65, "r²SCAN": 111.68, "PBEsol": 82.26, "LDA": 72.85, "HSE06": 140.91}, "methods_agree_that_the_top_is_above_the_polar_form": "yes", "route": {"r²SCAN+rVV10": "By the form with sixfold metals and the middle anion off-centre, with a top on each side of that.", "r²SCAN": "By the form with sixfold metals and the middle anion off-centre, which is its top to within 0.5 meV.", "PBEsol": "By the form with sixfold metals and the middle anion off-centre, which is its top to within 0.5 meV.", "LDA": "By the form with sixfold metals and the middle anion off-centre, with a top on each side of that."}, "r²SCAN+rVV10_path": {"note": "The second half is the first one's image.", "distance_over_all_atoms_A": [0.0, 0.26, 0.52, 0.79, 1.06, 1.32, 1.62, 1.87], "energy_meV_per_cell": [0.0, 10.8, 34.9, 60.9, 79.7, 83.7, 81.6, 78.2], "polar_shift_A": [0.24, 0.24, 0.22, 0.19, 0.14, 0.1, 0.04, 0.0], "potential's_step_V": [-2.86, -2.8, -2.6, -2.25, -1.76, -1.26, -0.52, 0.0], "bonds_at_the_top_A": ["Ga: 1 O at 1.87, 1 O at 1.88, 2 O at 1.89, 2 O at 2.70", "Ga: 1 O at 1.87, 2 O at 1.90, 2 O at 2.14, 1 O at 2.40"], "largest_force_left_at_the_top_eV_per_A": 0.015}}, "other_forms_in_larger_cells": {"search": "The learned potential PET-MAD relaxed 96 shaken starts in cells of 1×1, 2×1, 1×2, 3×1 and 2×2, on the polar form's lattice. r²SCAN+rVV10 then roughly relaxed its lowest other forms, which can lead back to one that is listed above.", "r²SCAN+rVV10": [{"cell": "3×1", "energy_over_the_polar_form_meV_per_cell": 1.0, "space_group_within_0.1_A": "P1", "size_of_its_step_V": 0.07, "thickness_A": 4.38}, {"cell": "2×1", "energy_over_the_polar_form_meV_per_cell": 23.0, "space_group_within_0.1_A": "P2/c", "size_of_its_step_V": 0.03, "thickness_A": 4.21}]}, "r²SCAN+rVV10_structure_relaxed_from_a_polar_start": {"cell_A": [[2.6309, -1.519, 0.0], [2.6309, 1.519, 0.0], [0.0, 0.0, 19.0]], "fractional_positions": {"O": "0.0000 0.0000 0.3824; 0.3333 0.3333 0.5121; 0.0000 0.0000 0.6175", "Ga": "0.3333 0.3333 0.4183; 0.6667 0.6667 0.5803"}}, "run_times": ["r²SCAN+rVV10 relaxation in VASP, 6 runs (5 atoms): 169 to 844 s each on 8 vCPUs (AMD EPYC).", "r²SCAN+rVV10 single point and bands in VASP (5 atoms): 121 s on 16 vCPUs (Intel Xeon).", "r²SCAN+rVV10 relaxation in VASP, 12 runs (5 atoms): 602 to 1,893 s each on 16 vCPUs (AMD EPYC, Intel Xeon).", "r²SCAN+rVV10 elastic band in VASP, 2 runs (5 atoms): 845 to 1,813 s each on 32 vCPUs (AMD EPYC).", "r²SCAN relaxation in VASP, 5 runs (5 atoms): 162 to 304 s each on 8 vCPUs (AMD EPYC).", "r²SCAN single point and bands in VASP (5 atoms): 101 s on 16 vCPUs (Intel Xeon).", "r²SCAN relaxation in VASP, 9 runs (5 atoms): 345 to 1,870 s each on 16 vCPUs (AMD EPYC, Intel Xeon).", "r²SCAN elastic band in VASP (5 atoms): 1,558 s on 32 vCPUs (AMD EPYC).", "PBEsol relaxation in VASP, 11 runs (5 atoms): 80 to 592 s each on 8 vCPUs (AMD EPYC, Intel Xeon).", "PBEsol single point and bands in VASP (5 atoms): 62 s on 8 vCPUs (Intel Xeon).", "PBEsol single point and bands with spin–orbit coupling in VASP (5 atoms): 226 s on 16 vCPUs (AMD EPYC).", "PBEsol relaxation in VASP, 2 runs (5 atoms): 415 to 531 s each on 16 vCPUs (AMD EPYC).", "PBEsol elastic band in VASP (5 atoms): 805 s on 32 vCPUs (AMD EPYC).", "LDA relaxation in VASP, 11 runs (5 atoms): 49 to 994 s each on 8 vCPUs (AMD EPYC, Intel Xeon).", "LDA single point and bands in VASP (5 atoms): 44 s on 8 vCPUs (AMD EPYC).", "LDA relaxation in VASP, 3 runs (5 atoms): 388 to 671 s each on 16 vCPUs (AMD EPYC).", "LDA elastic band in VASP (5 atoms): 960 s on 32 vCPUs (AMD EPYC).", "HSE06 single point in VASP, 4 runs (5 atoms): 299 to 1,635 s each on 32 vCPUs (AMD EPYC).", "r²SCAN+rVV10 single points with spin in VASP (5 atoms): 677 s on 16 vCPUs (AMD EPYC).", "r²SCAN+rVV10 single points with spin in VASP (5 atoms): 349 s on 8 vCPUs (AMD EPYC).", "a search for other forms with the learned potential PET-MAD (20 atoms): 106 s on 16 vCPUs (Intel Xeon).", "r²SCAN+rVV10 relaxation in VASP, 3 runs (10 to 15 atoms): 570 to 1,958 s each on 32 vCPUs (AMD EPYC).", "r²SCAN+rVV10 single points in VASP (15 atoms): 278 s on 32 vCPUs (AMD EPYC).", "r²SCAN+rVV10 single points in VASP (10 atoms): 203 s on 16 vCPUs (AMD EPYC)."]}